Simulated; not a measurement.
{"series": "N in place of the Ge on the dangling bonds in a stack of GeO₂ on Ge(001)", "what_changes": "the site", "about": "These values are gathered from the members' own records, and the series may have further members that aren't given here. A pair of members is compared in the methods that have both. The methods disagree on it if two put it in opposite orders, each by more than any stated margin, and it's otherwise too close to tell if one is within that margin. Signs are counted likewise. A percentage is null where the mean size is within the margin. Agreement between methods doesn't show that they're right.", "quantities": [{"quantity": "the energy that passivation takes up, in eV, with atoms exchanged with their elements and the Fermi level at mid-gap in Ge", "methods_and_checks": ["Plane-wave PAW DFT, with waves that fade out about a cutoff of 510 eV and end at 561, the one k-point (¼, ¼, ¼) and 0.01 eV of Gaussian smearing. The meta-GGA r²SCAN and the screened hybrid HSE06 each relaxed all the atoms, at a fixed lattice. The learned potential PET-MAD proposed the forms. Each defect is in its lowest held charge, and a group such as OH is whole unless a note says otherwise. A layer's band edges are calculated apart, in the same functional on a k-mesh, and lined up by the potential at its inner atoms. They are the bulk material's, and lack a thin layer's confinement, though a monolayer's are those of the lone sheet. A crystal's have r²SCAN's shift from spin–orbit coupling, which nothing else has, and a glass's lie in the tails of its bands. Against 10 measured activation energies of H₂'s reaction with dangling bonds and of the H's loss, with zero-point terms, HSE06 was 0.35 eV off on average (16% of their size). That missed our marks, but beat predicting no change between like cases. The others' mean misses were: HISS 0.36 eV (17%), r²SCAN 0.39 eV (18%). At the Si and Ge of a channel, its barriers counted from H₂ in the gas were on average 0.33 eV too low (21%), and its energies to free an H atom 0.48 eV too high (18%). Some of the measured barriers count from H₂ dissolved in the oxide, which could move that first error by 0.1 eV (6%) either way. Those are all in Si, SiGe, SiC or SiO₂, and no other material's, passivant's or step's energy was checked. r²SCAN's anharmonic X–H stretches were on average 2.6% from 12 measured ones, some of them on free surfaces. That failed our check, as it did no better between like cases than predicting no change. Against 10 measured levels of dangling bonds at Si and SiC under SiO₂, HSE06 was 0.58 eV off on average (28% of the gap). That failed our check, as it did no better between like cases than predicting no change. On Si its +1/0 levels were on average 0.31 eV too low (28%), and its 0/−1 levels 0.13 eV too high (12%). On SiC those of a C adatom over a second-layer C, which may not be the measured centre, were 2.01 eV too high (62%). Against 46 measured levels of main-group defects in bulk crystals, placed in the middle of such stacks' channels, HSE06 gave a value for 43, and was 0.13 eV off on average (7% of the gap). That missed our marks, but beat predicting no change between like cases. Against 24 measured levels of transition metals placed likewise, HSE06 was 0.18 eV off on average (13% of the gap). That passed our check. Against 9 measured levels in insulators, which are less surely assigned, HSE06 gave a value for 7, and was 0.54 eV off on average (8% of the insulator's calculated gap), mostly too low. That missed our marks, but beat predicting no change between like cases. Against 36 measured valence offsets at insulators, HSE06 was 0.73 eV off on average (36% of their size), mostly too low. That missed our marks, but beat predicting no change between like cases. HSE06's isotropic hyperfine couplings were a median of 22% from 9 measured ones. That missed our marks, but beat predicting no change between like cases. For GeO₂ on Ge(001), the HSE06 barrier for holes from Ge into amorphous GeO₂, as a mean over its interfaces, is 0.64 eV (16%) under the median of 3 laboratories' measurements, which span 0.9 eV. "], "members": [{"member": "a dangling bond on Ge, backed by three Ge, at H101, 1.5 Å into the Ge from interface 2, Ge(001) under GeO₂", "note": "At mid-gap HSE06 has the charge −1 when bare, and 0 with the passivant. With the passivant: In HSE06's charge −1 the unpaired carrier is diffuse, with 40% of its spin near the defect and at most 11% on any atom, and the level 0/−1 lies near or past a band edge. So that may be a shallow state which this small cell confines, and whose depth it can't give.", "HSE06": 0.08, "HISS": -0.01, "r²SCAN": 0.06}, {"member": "a dangling bond on Ge, backed by three Ge, at H102, 1.4 Å into the Ge from interface 2, Ge(001) under GeO₂", "note": "At mid-gap HSE06 has the charge −1 when bare, and 0 with the passivant.", "HSE06": 1.78, "HISS": 2.0, "r²SCAN": 1.59}, {"member": "a dangling bond on Ge, backed by three Ge, at H98, 0.8 Å into the Ge from interface 1, Ge(001) under GeO₂", "note": "At mid-gap HSE06 has the charge −1 when bare, and 0 with the passivant.", "HSE06": 0.42, "HISS": 0.48, "r²SCAN": 0.37}], "agreement": {"margin": 0.05, "all methods": {"on_each_member's_sign": {"agree": 2, "disagree": 0, "too_close_to_tell": 1}, "on_each_pair's_order": {"agree": 3, "disagree": 0}}, "HISS against HSE06": {"on_each_member's_sign": {"agree": 2, "disagree": 0, "too_close_to_tell": 1}, "on_each_pair's_order": {"agree": 3, "disagree": 0}, "mean_difference": 0.0633, "mean_absolute_difference_as_percent_of_the_mean_size": 16.2, "mean_absolute_difference_in_changes_between_members_as_percent_of_their_mean_size": 18.2}, "r²SCAN against HSE06": {"on_each_member's_sign": {"agree": 3, "disagree": 0}, "on_each_pair's_order": {"agree": 3, "disagree": 0}, "mean_difference": -0.0867, "mean_absolute_difference_as_percent_of_the_mean_size": 11.4, "mean_absolute_difference_in_changes_between_members_as_percent_of_their_mean_size": 10.0}}}, {"quantity": "the level 0/−1 with the passivant, in eV over the valence edge of Ge", "methods_and_checks": ["Plane-wave PAW DFT, with waves that fade out about a cutoff of 510 eV and end at 561, the one k-point (¼, ¼, ¼) and 0.01 eV of Gaussian smearing. The meta-GGA r²SCAN and the screened hybrid HSE06 each relaxed all the atoms, at a fixed lattice. The learned potential PET-MAD proposed the forms. Each defect is in its lowest held charge, and a group such as OH is whole unless a note says otherwise. A layer's band edges are calculated apart, in the same functional on a k-mesh, and lined up by the potential at its inner atoms. They are the bulk material's, and lack a thin layer's confinement, though a monolayer's are those of the lone sheet. A crystal's have r²SCAN's shift from spin–orbit coupling, which nothing else has, and a glass's lie in the tails of its bands. Against 10 measured activation energies of H₂'s reaction with dangling bonds and of the H's loss, with zero-point terms, HSE06 was 0.35 eV off on average (16% of their size). That missed our marks, but beat predicting no change between like cases. The others' mean misses were: HISS 0.36 eV (17%), r²SCAN 0.39 eV (18%). At the Si and Ge of a channel, its barriers counted from H₂ in the gas were on average 0.33 eV too low (21%), and its energies to free an H atom 0.48 eV too high (18%). Some of the measured barriers count from H₂ dissolved in the oxide, which could move that first error by 0.1 eV (6%) either way. Those are all in Si, SiGe, SiC or SiO₂, and no other material's, passivant's or step's energy was checked. r²SCAN's anharmonic X–H stretches were on average 2.6% from 12 measured ones, some of them on free surfaces. That failed our check, as it did no better between like cases than predicting no change. Against 10 measured levels of dangling bonds at Si and SiC under SiO₂, HSE06 was 0.58 eV off on average (28% of the gap). That failed our check, as it did no better between like cases than predicting no change. On Si its +1/0 levels were on average 0.31 eV too low (28%), and its 0/−1 levels 0.13 eV too high (12%). On SiC those of a C adatom over a second-layer C, which may not be the measured centre, were 2.01 eV too high (62%). Against 46 measured levels of main-group defects in bulk crystals, placed in the middle of such stacks' channels, HSE06 gave a value for 43, and was 0.13 eV off on average (7% of the gap). That missed our marks, but beat predicting no change between like cases. Against 24 measured levels of transition metals placed likewise, HSE06 was 0.18 eV off on average (13% of the gap). That passed our check. Against 9 measured levels in insulators, which are less surely assigned, HSE06 gave a value for 7, and was 0.54 eV off on average (8% of the insulator's calculated gap), mostly too low. That missed our marks, but beat predicting no change between like cases. Against 36 measured valence offsets at insulators, HSE06 was 0.73 eV off on average (36% of their size), mostly too low. That missed our marks, but beat predicting no change between like cases. HSE06's isotropic hyperfine couplings were a median of 22% from 9 measured ones. That missed our marks, but beat predicting no change between like cases. For GeO₂ on Ge(001), the HSE06 barrier for holes from Ge into amorphous GeO₂, as a mean over its interfaces, is 0.64 eV (16%) under the median of 3 laboratories' measurements, which span 0.9 eV. "], "members": [{"member": "a dangling bond on Ge, backed by three Ge, at H101, 1.5 Å into the Ge from interface 2, Ge(001) under GeO₂", "note": "With the passivant: In HSE06's charge −1 the unpaired carrier is diffuse, with 40% of its spin near the defect and at most 11% on any atom, and the level 0/−1 lies near or past a band edge. So that may be a shallow state which this small cell confines, and whose depth it can't give.", "HSE06": 0.75, "HISS": 1.06, "TASK": 0.72}, {"member": "a dangling bond on Ge, backed by three Ge, at H102, 1.4 Å into the Ge from interface 2, Ge(001) under GeO₂", "HSE06": 0.38, "HISS": 0.61, "TASK": 0.3, "r²SCAN": 0.09}], "agreement": {"margin": 0.05, "HISS against HSE06": {"on_each_member's_sign": {"agree": 2, "disagree": 0}, "on_each_pair's_order": {"agree": 1, "disagree": 0}, "mean_difference": 0.27, "mean_absolute_difference_as_percent_of_the_mean_size": 47.8, "mean_absolute_difference_in_changes_between_members_as_percent_of_their_mean_size": 21.6}, "TASK against HSE06": {"on_each_member's_sign": {"agree": 2, "disagree": 0}, "on_each_pair's_order": {"agree": 1, "disagree": 0}, "mean_difference": -0.055, "mean_absolute_difference_as_percent_of_the_mean_size": 9.7, "mean_absolute_difference_in_changes_between_members_as_percent_of_their_mean_size": 13.5}}}, {"quantity": "the level −1/−2 with the passivant, in eV over the valence edge of Ge", "methods_and_checks": ["Plane-wave PAW DFT, with waves that fade out about a cutoff of 510 eV and end at 561, the one k-point (¼, ¼, ¼) and 0.01 eV of Gaussian smearing. The meta-GGA r²SCAN and the screened hybrid HSE06 each relaxed all the atoms, at a fixed lattice. The learned potential PET-MAD proposed the forms. Each defect is in its lowest held charge, and a group such as OH is whole unless a note says otherwise. A layer's band edges are calculated apart, in the same functional on a k-mesh, and lined up by the potential at its inner atoms. They are the bulk material's, and lack a thin layer's confinement, though a monolayer's are those of the lone sheet. A crystal's have r²SCAN's shift from spin–orbit coupling, which nothing else has, and a glass's lie in the tails of its bands. Against 10 measured activation energies of H₂'s reaction with dangling bonds and of the H's loss, with zero-point terms, HSE06 was 0.35 eV off on average (16% of their size). That missed our marks, but beat predicting no change between like cases. The others' mean misses were: HISS 0.36 eV (17%), r²SCAN 0.39 eV (18%). At the Si and Ge of a channel, its barriers counted from H₂ in the gas were on average 0.33 eV too low (21%), and its energies to free an H atom 0.48 eV too high (18%). Some of the measured barriers count from H₂ dissolved in the oxide, which could move that first error by 0.1 eV (6%) either way. Those are all in Si, SiGe, SiC or SiO₂, and no other material's, passivant's or step's energy was checked. r²SCAN's anharmonic X–H stretches were on average 2.6% from 12 measured ones, some of them on free surfaces. That failed our check, as it did no better between like cases than predicting no change. Against 10 measured levels of dangling bonds at Si and SiC under SiO₂, HSE06 was 0.58 eV off on average (28% of the gap). That failed our check, as it did no better between like cases than predicting no change. On Si its +1/0 levels were on average 0.31 eV too low (28%), and its 0/−1 levels 0.13 eV too high (12%). On SiC those of a C adatom over a second-layer C, which may not be the measured centre, were 2.01 eV too high (62%). Against 46 measured levels of main-group defects in bulk crystals, placed in the middle of such stacks' channels, HSE06 gave a value for 43, and was 0.13 eV off on average (7% of the gap). That missed our marks, but beat predicting no change between like cases. Against 24 measured levels of transition metals placed likewise, HSE06 was 0.18 eV off on average (13% of the gap). That passed our check. Against 9 measured levels in insulators, which are less surely assigned, HSE06 gave a value for 7, and was 0.54 eV off on average (8% of the insulator's calculated gap), mostly too low. That missed our marks, but beat predicting no change between like cases. Against 36 measured valence offsets at insulators, HSE06 was 0.73 eV off on average (36% of their size), mostly too low. That missed our marks, but beat predicting no change between like cases. HSE06's isotropic hyperfine couplings were a median of 22% from 9 measured ones. That missed our marks, but beat predicting no change between like cases. For GeO₂ on Ge(001), the HSE06 barrier for holes from Ge into amorphous GeO₂, as a mean over its interfaces, is 0.64 eV (16%) under the median of 3 laboratories' measurements, which span 0.9 eV. "], "members": [{"member": "a dangling bond on Ge, backed by three Ge, at H101, 1.5 Å into the Ge from interface 2, Ge(001) under GeO₂", "note": "With the passivant: In HSE06's charge −1 the unpaired carrier is diffuse, with 40% of its spin near the defect and at most 11% on any atom, and the level 0/−1 lies near or past a band edge. So that may be a shallow state which this small cell confines, and whose depth it can't give.", "HSE06": 0.87, "HISS": 1.21, "TASK": 0.87}, {"member": "a dangling bond on Ge, backed by three Ge, at H102, 1.4 Å into the Ge from interface 2, Ge(001) under GeO₂", "HSE06": 0.39, "HISS": 0.51, "TASK": 0.14, "r²SCAN": 0.14}], "agreement": {"margin": 0.05, "HISS against HSE06": {"on_each_member's_sign": {"agree": 2, "disagree": 0}, "on_each_pair's_order": {"agree": 1, "disagree": 0}, "mean_difference": 0.23, "mean_absolute_difference_as_percent_of_the_mean_size": 36.5, "mean_absolute_difference_in_changes_between_members_as_percent_of_their_mean_size": 45.8}, "TASK against HSE06": {"on_each_member's_sign": {"agree": 2, "disagree": 0}, "on_each_pair's_order": {"agree": 1, "disagree": 0}, "mean_difference": -0.125, "mean_absolute_difference_as_percent_of_the_mean_size": 19.8, "mean_absolute_difference_in_changes_between_members_as_percent_of_their_mean_size": 52.1}}}]}